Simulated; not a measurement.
{"material": "amorphous SiO₂/largely crystalline HfO₂ with an oxide layer of Hg, at 3.6×10¹⁴ cations/cm²", "family": "thinner and thicker dipole layers between amorphous silica and largely crystalline hafnia", "design": {"dopant": "Hg", "codopant": null, "share": 50, "cations": 4}, "added_cations_1e14_per_cm2": {"Hg": 3.63}, "method": "Learned potentials made this structure. NEP89 quenched the two films, and PET-MAD relaxed them, and then, with every mass set to 25 u, melted the middle of the stack at 5000 K, held it at 3200 K for 4.5 ps, cooled it to 1400 K in 9 ps and then to 100 K, and relaxed it. r²SCAN at 500 eV (PAW, Γ point, dipole correction) then relaxed it for up to 12 steps, towards 0.12 eV/Å. Atoms tagged 0 stayed where the potentials put them, and those tagged 2 moved as one body. The undoped stacks' and crystalline oxides' values were calculated beforehand in the DFT code, with the same PAW files. A threshold shift is the vacuum step of a blank, which is the same stack with a layer of HfO₂, less this stack's. The blank's layer has as many cations as this one. What HSE06 adds to the blank is taken from a blank with eight. No cell was tested for whether bonds still join the silica to the hafnia.", "check_against_measurements": "At this dose the method failed its check. With La, Al and Y, mean shifts from the blank were 0.165 V off, where predicting no shift gives 0.166, though the three came out in the measured order. From the stack with no layer, which wasn't the check's zero, they were 0.05 V off. The measured values were interpolated or scaled from other doses, and the other elements and quantities are unchecked at this one. No measured shift was compared for Hg.", "limits": "There is no silicon channel, gate metal or fixed charge, and the layer was put at the interface by hand. The potentials have no explicit long-range electrostatics. PET-MAD's energies favour large dipoles more than r²SCAN's do, so it probably exaggerates differences between layers. The slab's free faces can set its gap. The melt's height is fixed by an assumed volume for each oxide, which the added thickness mostly repeats.", "note": "This is one small glass. Its step scatters from glass to glass by 0.6 to 1.2 V, depending on the layer, so only the mean of many is a prediction. A state's shares are as the DFT code divides it among the atoms, and another division would give other shares.", "zero_of_the_shifts": "The blank only adds HfO₂ to HfO₂, which should shift nothing, yet its vacuum step lies 0.21 ± 0.05 V from that of the stack with no layer, for an unknown cause. So the zero of these shifts is unsure by about that much, and those from the blank were mostly more negative than the measured ones.", "threshold_shift_of_all_cells_V": {"mean": -0.625, "standard_error": 0.087, "cells": 96, "mean_from_the_stack_with_no_layer": -0.365}, "r2SCAN": {"vacuum_step_hafnia_less_silica_eV": -1.65, "slab_gap_eV": 3.295, "highest_filled_state_shares": {"O": 0.86, "Si": 0.02, "Hf": 0.02, "Hg": 0.1}, "lowest_empty_state_shares": {"O": 0.52, "Si": 0.02, "Hf": 0.07, "Hg": 0.39}, "threshold_shift_V": 0.567, "largest_force_left_eV_per_angstrom": 0.083, "dopants": {"Hg": {"effective_coordination_number": 2.37, "oxygen_bond_angstrom": 2.086, "share_of_its_oxygens_on_Si": 0.3, "share_of_its_oxygens_on_Hf": 0.7}}, "Si_O_Si_bridges": 45, "oxygens_on_one_Si": 6, "O_O_bonds": 0}, "structure_from_the_learned_potentials": {"cell_angstrom": [10.5, 10.5, 28.0], "elements": "O O Si Si Si Si O Si O O O Si O O O O O O O O Si Si Si Si O O O O O O O Si O O O O O O Si O Si O O O Si Si Si Si O O Si Si Si O O O Si O O O O O O Si Si Si O O O O O O Hf O O O Hf O Hf O O Hf Hf O Hf O O O O Hf O Hf Hf O O O O O O O O O O O O O O O O Hf O O Hf Hf O Hf O O O O Hf Hf Hf O Hf Hf Hf Hf O O O O O O Hf O O O O Hf Hf O O Hf O Hg Hg O O O Hg Hg", "tags": "01000011111001110101001001000010001001101101101111101111101100010011000011211122222122212221112211222121211111121222211212121221121122211211212111111111", "positions_angstrom": [[1.488, 1.186, 7.027], [3.589, 0.842, 13.017], [5.208, 3.607, 6.371], [2.001, 6.512, 8.592], [0.108, 1.765, 7.722], [2.524, 10.424, 6.801], [0.074, 3.651, 11.294], [7.937, 0.962, 12.074], [3.673, 1.266, 10.216], [3.391, 3.162, 11.746], [6.976, 2.268, 12.234], [10.142, 4.735, 8.022], [2.964, 9.984, 8.32], [9.419, 8.717, 10.631], [4.73, 9.482, 10.138], [7.862, 0.057, 13.422], [0.076, 7.246, 5.228], [9.488, 7.523, 13.159], [6.92, 10.474, 6.24], [6.908, 8.156, 10.562], [5.449, 0.636, 6.574], [6.545, 5.991, 6.513], [3.805, 4.328, 12.744], [3.738, 6.014, 6.236], [5.057, 3.62, 7.988], [6.441, 3.796, 10.149], [7.717, 6.801, 5.757], [5.443, 2.107, 5.894], [2.614, 6.814, 5.404], [1.752, 9.341, 5.87], [2.463, 7.039, 10.019], [5.653, 4.68, 9.051], [9.348, 0.839, 7.212], [1.266, 7.563, 7.596], [5.724, 9.437, 12.647], [9.539, 5.99, 7.201], [3.376, 6.123, 7.821], [4.617, 7.431, 11.63], [9.465, 4.788, 10.885], [9.103, 8.836, 6.342], [5.534, 8.677, 11.253], [0.13, 1.752, 9.354], [10.342, 3.314, 7.241], [9.455, 1.413, 11.823], [6.721, 3.793, 11.745], [9.23, 7.217, 6.157], [3.068, 1.596, 11.688], [6.649, 9.574, 13.968], [4.546, 5.407, 9.981], [9.15, 4.512, 9.306], [0.151, 2.051, 10.961], [4.172, 0.146, 9.199], [3.666, 6.402, 10.887], [8.128, 4.641, 11.836], [10.153, 6.23, 11.046], [1.146, 8.343, 11.907], [10.169, 7.728, 11.713], [7.96, 9.428, 8.437], [1.465, 1.393, 11.593], [7.546, 0.146, 10.726], [6.523, 4.466, 5.945], [3.907, 4.44, 5.808], [3.986, 0.092, 6.054], [8.008, 9.236, 10.045], [1.427, 7.761, 5.979], [8.323, 10.082, 7.01], [5.471, 4.383, 12.676], [3.045, 5.627, 12.157], [5.176, 6.732, 6.046], [1.083, 5.178, 8.632], [6.45, 5.825, 8.164], [5.37, 0.556, 8.193], [7.506, 2.015, 18.618], [0.623, 3.129, 16.938], [7.575, 4.312, 20.95], [9.519, 8.183, 18.738], [5.863, 9.989, 17.155], [0.555, 0.181, 17.261], [7.576, 8.092, 22.329], [0.58, 6.846, 20.748], [4.075, 4.317, 20.96], [5.826, 5.428, 21.233], [4.074, 8.095, 22.335], [9.317, 5.587, 19.038], [5.826, 0.184, 21.242], [0.576, 4.316, 20.959], [9.325, 1.547, 22.722], [5.723, 2.988, 18.805], [2.324, 1.551, 22.729], [4.075, 2.847, 22.353], [5.826, 1.549, 22.719], [0.559, 6.896, 18.687], [7.732, 6.952, 18.591], [3.647, 2.932, 16.713], [2.326, 9.244, 22.766], [2.325, 3.996, 22.772], [9.33, 0.47, 19.155], [9.728, 8.518, 15.958], [9.322, 3.992, 22.771], [0.578, 9.57, 20.949], [4.068, 1.598, 20.766], [5.872, 6.175, 19.009], [2.324, 6.801, 22.713], [7.681, 0.642, 17.119], [7.574, 1.594, 20.764], [4.076, 0.543, 17.117], [2.295, 2.982, 18.947], [0.701, 5.675, 17.127], [7.568, 3.487, 16.968], [8.812, 7.141, 14.966], [5.833, 10.268, 15.174], [4.063, 6.846, 20.749], [9.182, 9.748, 17.456], [0.577, 8.094, 22.334], [5.828, 9.24, 22.761], [2.326, 0.19, 21.247], [7.576, 9.566, 20.943], [3.949, 5.573, 17.067], [4.456, 8.563, 17.605], [4.074, 9.571, 20.949], [2.489, 9.762, 17.306], [0.575, 2.847, 22.354], [4.073, 1.876, 18.655], [9.327, 6.797, 22.701], [0.538, 1.746, 18.612], [9.325, 5.427, 21.233], [2.325, 5.434, 21.238], [3.996, 6.909, 18.579], [5.822, 0.451, 19.051], [5.828, 3.993, 22.772], [9.68, 5.078, 15.008], [7.285, 8.646, 17.672], [5.824, 6.8, 22.7], [0.577, 1.599, 20.767], [7.575, 2.845, 22.35], [2.102, 8.086, 18.353], [2.448, 9.549, 15.4], [9.324, 9.237, 22.759], [9.335, 2.956, 18.682], [9.404, 4.422, 17.14], [9.327, 0.184, 21.242], [8.156, 6.146, 16.782], [7.574, 6.84, 20.745], [2.28, 4.281, 17.445], [7.161, 8.137, 14.526], [5.754, 4.479, 16.807], [3.672, 1.702, 14.912], [2.336, 5.643, 19.126], [2.359, 0.448, 19.099], [3.061, 4.141, 14.196], [1.042, 4.642, 14.324], [1.785, 9.002, 13.644]]}, "structure_after_r2SCAN": {"cell_angstrom": [10.5, 10.5, 28.0], "elements": "O O Si Si Si Si O Si O O O Si O O O O O O O O Si Si Si Si O O O O O O O Si O O O O O O Si O Si O O O Si Si Si Si O O Si Si Si O O O Si O O O O O O Si Si Si O O O O O O Hf O O O Hf O Hf O O Hf Hf O Hf O O O O Hf O Hf Hf O O O O O O O O O O O O O O O O Hf O O Hf Hf O Hf O O O O Hf Hf Hf O Hf Hf Hf Hf O O O O O O Hf O O O O Hf Hf O O Hf O Hg Hg O O O Hg Hg", "tags": "01000011111001110101001001000010001001101101101111101111101100010011000011211122222122212221112211222121211111121222211212121221121122211211212111111111", "positions_angstrom": [[1.488, 1.186, 7.027], [3.667, 0.768, 12.956], [5.208, 3.607, 6.371], [2.001, 6.512, 8.592], [0.108, 1.765, 7.722], [2.524, 10.424, 6.801], [0.205, 3.783, 11.225], [8.046, 1.057, 11.986], [3.671, 1.31, 10.17], [3.722, 3.139, 11.855], [7.076, 2.345, 12.221], [10.142, 4.735, 8.022], [2.964, 9.984, 8.32], [9.496, 8.833, 10.566], [4.753, 9.532, 10.188], [8.05, 0.067, 13.264], [0.076, 7.246, 5.228], [9.551, 7.584, 13.02], [6.92, 10.474, 6.24], [6.971, 8.215, 10.57], [5.449, 0.636, 6.574], [6.545, 5.991, 6.513], [4.028, 4.396, 12.781], [3.738, 6.014, 6.236], [5.057, 3.62, 7.988], [6.507, 3.862, 10.15], [7.717, 6.801, 5.757], [5.443, 2.107, 5.894], [2.614, 6.814, 5.404], [1.752, 9.341, 5.87], [2.474, 7.032, 10.022], [5.653, 4.68, 9.051], [9.348, 0.839, 7.212], [1.266, 7.563, 7.596], [5.836, 9.387, 12.671], [9.539, 5.99, 7.201], [3.376, 6.123, 7.821], [4.661, 7.431, 11.588], [9.564, 4.888, 10.841], [9.103, 8.836, 6.342], [5.582, 8.687, 11.256], [0.211, 1.788, 9.346], [10.342, 3.314, 7.241], [9.545, 1.549, 11.75], [6.856, 3.88, 11.73], [9.23, 7.217, 6.157], [3.186, 1.64, 11.683], [6.857, 9.638, 13.895], [4.533, 5.381, 9.97], [9.154, 4.539, 9.302], [0.263, 2.178, 10.928], [4.172, 0.146, 9.199], [3.69, 6.4, 10.87], [8.257, 4.723, 11.818], [10.238, 6.346, 10.915], [1.226, 8.476, 11.842], [10.268, 7.834, 11.609], [7.96, 9.428, 8.437], [1.574, 1.603, 11.635], [7.608, 0.246, 10.653], [6.523, 4.466, 5.945], [3.907, 4.44, 5.808], [3.986, 0.092, 6.054], [8.051, 9.304, 10.033], [1.427, 7.761, 5.979], [8.323, 10.082, 7.01], [5.674, 4.544, 12.69], [3.125, 5.593, 12.148], [5.176, 6.732, 6.046], [1.083, 5.178, 8.632], [6.45, 5.825, 8.164], [5.37, 0.556, 8.193], [8.05, 2.071, 18.419], [1.128, 3.198, 16.74], [8.128, 4.404, 20.763], [10.107, 8.253, 18.503], [6.381, 10.049, 16.998], [1.1, 0.25, 17.075], [8.128, 8.185, 22.142], [1.133, 6.938, 20.561], [4.628, 4.41, 20.773], [6.379, 5.52, 21.046], [4.626, 8.188, 22.148], [9.87, 5.671, 18.856], [6.378, 0.276, 21.055], [1.128, 4.409, 20.772], [9.878, 1.639, 22.535], [6.26, 3.042, 18.597], [2.877, 1.644, 22.542], [4.628, 2.94, 22.166], [6.378, 1.641, 22.533], [1.124, 6.944, 18.494], [8.27, 7.057, 18.448], [4.186, 2.946, 16.512], [2.878, 9.336, 22.579], [2.878, 4.088, 22.586], [9.863, 0.552, 18.961], [10.146, 8.597, 15.716], [9.874, 4.084, 22.584], [1.131, 9.663, 20.763], [4.62, 1.691, 20.579], [6.42, 6.227, 18.849], [2.876, 6.894, 22.526], [8.209, 0.705, 16.908], [8.126, 1.686, 20.577], [4.565, 0.573, 16.993], [2.835, 3.067, 18.716], [1.228, 5.754, 16.903], [8.111, 3.53, 16.786], [9.078, 7.238, 14.873], [6.13, 10.483, 15.052], [4.616, 6.939, 20.562], [9.721, 9.828, 17.257], [1.13, 8.186, 22.147], [6.38, 9.332, 22.574], [2.878, 0.282, 21.06], [8.128, 9.659, 20.756], [4.5, 5.622, 16.868], [5.016, 8.592, 17.424], [4.626, 9.663, 20.763], [3.017, 9.79, 17.157], [1.128, 2.939, 22.167], [4.598, 1.949, 18.473], [9.879, 6.889, 22.514], [1.083, 1.824, 18.415], [9.878, 5.52, 21.046], [2.878, 5.526, 21.051], [4.549, 6.945, 18.388], [6.37, 0.515, 18.864], [6.381, 4.086, 22.585], [9.983, 5.211, 14.867], [7.827, 8.75, 17.564], [6.376, 6.892, 22.513], [1.13, 1.691, 20.58], [8.128, 2.937, 22.163], [2.672, 8.143, 18.238], [2.872, 9.382, 15.297], [9.877, 9.329, 22.572], [9.872, 3.034, 18.513], [9.905, 4.496, 16.986], [9.88, 0.276, 21.056], [8.568, 6.196, 16.674], [8.126, 6.933, 20.559], [2.819, 4.341, 17.182], [7.387, 8.273, 14.599], [6.296, 4.526, 16.607], [4.046, 1.695, 14.774], [2.88, 5.688, 18.914], [2.871, 0.526, 18.935], [3.34, 4.264, 14.258], [1.334, 4.79, 14.216], [2.033, 8.972, 13.577]]}, "run_times": ["melt and quench of 2 cells with the learned potential PET-MAD, 64 runs (152 atoms): 1,968 to 5,319 s each on 4 vCPUs (AMD EPYC, Intel Xeon).", "r²SCAN relaxation, 122 runs (152 atoms): 125 to 1,780 s each on 16 vCPUs (AMD EPYC, Intel Xeon).", "HSE06 single point, 4 runs (152 atoms): 335 to 426 s each on 16 vCPUs (AMD EPYC)."]}